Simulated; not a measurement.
{"formula": "Ag2HgI4", "space_group": "P-42m", "property": "refractive index and optical absorption", "method": {"name": "r²SCAN+rVV10 by independent particles, moved to HSE06's gap, without excitons, local fields, phonons or spin–orbit coupling", "program": "dft", "known_error": "In our tests on 54 crystals with direct gaps over 1.2 eV, it missed the refractive index measured below the gap by 3% on average, while Abbe numbers were about a quarter too high, and absorption near the edge was often only half the measured."}, "notes": ["The onsets share the error of HSE06's gap. In our tests on 80 compounds of Cu or Ag, HSE06 missed the measured gap by 0.35 eV on average, and was usually too narrow.", "The remaining notes are on the crystal's structure and ground state.", "r²SCAN+rVV10 puts Cu's and Ag's filled d levels too high, so such a compound's gap is typically 1 to 2 eV too narrow, and can close.", "With spin–orbit coupling a gap in r²SCAN+rVV10 is usually too narrow, so it needn't be nearer the real one than the gap without."], "caution": "Some of these results are doubtful; see the notes after them.", "structure": {"cell": {"a": 6.369, "c": 6.322}, "sites": [["Ag", "2e", 0.5, 0, 0], ["Hg", "1b", 0.5, 0.5, 0.5], ["I", "4n", 0.2319, 0.2319, 0.2668]], "relaxed_in": "r²SCAN+rVV10", "starting_structure": "a calculated one from the Materials Project"}, "values": {"refractive_index_at_long_wavelengths": 2.27, "electronic_permittivity": 5.13, "refractive_index_at_589_nm": 2.57, "refractive_index_at_589_nm_by_polarisation": {"across c": 2.57, "along c": 2.56}, "birefringence_at_long_wavelengths": 0.015, "birefringence_at_589_nm": 0.014, "abbe_number": null, "onset_of_direct_absorption_at_1_per_μm_eV": 2.05, "onset_above_band_gap_eV": 0.02, "onset_of_direct_absorption_at_10_per_μm_eV": 2.93, "direct_absorption_at_589_nm_per_μm": 2.1, "efficiency_of_an_ideal_solar_cell_0.5_μm_thick_by_direct_absorption_percent": 21.1}, "ground_state": {"method": "r²SCAN+rVV10", "program": "dft", "energy_above_hull_meV_per_atom": 9, "magnetic_order": "none"}, "notes_on_the_results": {"notes": ["Every transition is moved up by 0.67 eV, which makes the least direct gap 2.03 eV, as in HSE06. That is also its band gap.", "The transition across r²SCAN+rVV10's least direct gap, at Γ, is allowed: its Kane energy 2|p|²/m is 3.40 eV, as a mean over polarisations (3.5 across c and 3.2 along c). That is summed over the 3 transitions within about 0.03 eV of the lowest.", "The polarisations' onsets lie close together: their spread, from where one reaches 1 per μm to where all do, is 0.02 eV.", "Up to 9 eV, the mean ε₂, smoothed, has peaks of 3.3 at 3.2 eV, 3.5 at 4.3 eV, 4.0 at 5.2 eV and 7.6 at 7.8 eV.", "Light of 589 nm lies above the direct gap, so the index there is the real part of a complex one, which we haven't tested and which can change fast with the wavelength. The mean index rises by 0.1062 from 656 to 486 nm, for an Abbe number of 14.7, which doesn't count, since the crystal absorbs at or near those wavelengths.", "Sunlight (AM1.5G) offers 14.0 mA/cm² above the band gap of 2.03 eV, of which a film 500 nm thick on a mirror, with no reflection at its front, absorbs 13.3. With only the radiative loss of a perfect absorber with that gap, a film's efficiency would be 21.1%.", "Spin–orbit coupling, which is left out, narrows the least direct gap by 0.29 eV, and may move the onsets by as much. The absorption at 589 nm could then be much stronger."]}, "run_times": {"this_property": ["HSE06 single point with band energies (7 atoms, 54 k-points, bands at 3 k-points): 30 s on 16 vCPUs (AMD EPYC).", "r²SCAN+rVV10 single point with independent-particle optics, 2 runs (7 atoms, 72 k-points): 21 s (1 k-point for the optics, 13 empty bands) and 2.6 min (44 empty bands) on 4 vCPUs (AMD EPYC).", "Together these used 20 vCPU-minutes."]}}